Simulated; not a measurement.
{"formula": "TaRhPd2", "space_group": "P4/mmm", "property": "plasma frequency and Fermi velocity", "method": {"name": "r²SCAN", "program": "The DFT code and BoltzTraP2 26.3.1", "known_error": "In our tests on 28 metals, its plasma frequencies missed the measured ones by 13% in the median and were mostly too high, most of all in the magnets Fe and FeSn, at 1.7 and 2.6 times the measured."}, "notes": ["BoltzTraP2 interpolated the bands from 294 irreducible k-points. The sums over the Fermi surface are at 300 K, without spin–orbit coupling. The plasma frequency is Drude's, unscreened. All electrons are taken to have one mean free path λ, which isn't calculated. Correlations that make electrons heavier are left out."], "structure": {"cell": {"a": 3.836, "c": 4.057}, "sites": [["Ta", "1a", 0, 0, 0], ["Rh", "1c", 0.5, 0.5, 0], ["Pd", "2e", 0, 0.5, 0.5]], "relaxed_in": "r²SCAN", "starting_structure": "a calculated one from the Alexandria database"}, "values": {"plasma_frequency_eV": 3.05, "rms_fermi_velocity_1e5_m_per_s": 6.21, "resistivity_times_mean_free_path_1e-16_ohm_m2": 37.4, "lowest_plasma_frequency_eV": 2.96, "highest_plasma_frequency_eV": 3.23, "resistivity_times_mean_free_path_along_best_axis_1e-16_ohm_m2": 35.1, "resistivity_times_mean_free_path_along_worst_axis_1e-16_ohm_m2": 38.6}, "ground_state": {"method": "r²SCAN", "program": "dft", "energy_above_hull_meV_per_atom": 27, "magnetic_order": "none"}, "notes_on_the_results": {"notes": ["The plasma frequency is 2.96 eV in the ab plane and 3.23 along c, with a root mean square of 3.05. On their own k-mesh, these sums have 0.14 states per eV and atom at the Fermi level.", "The resistivity times λ is 38.6 × 10⁻¹⁶ Ω m² in the ab plane and 35.1 along c, with a harmonic mean of 37.4."]}, "run_times": {"this_property": ["r²SCAN single point with band energies, 3 runs (4 atoms, 700 k-points): from 10 s (bands at 320 k-points) to 13 s (bands at 294 k-points) on 4 vCPUs (AMD EPYC), summing to 34 s.", "BoltzTraP2, band interpolation and Boltzmann transport, 2 runs (4 atoms, 5 bands): 12 s (294 irreducible k-points) and 15 s (128 irreducible k-points) on 4 vCPUs (Intel Xeon).", "Together these used 4.1 vCPU-minutes."]}}